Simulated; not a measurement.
{"formula": "CdSb2", "space_group": "I4_122", "property": "electric field gradients and quadrupole couplings", "method": {"name": "r²SCAN+rVV10", "program": "dft", "known_error": "In our tests on 74 crystals, 83 quadrupole couplings of various elements lay typically 10% from the measured ones, and within 25% four times in five, though small ones can be far off."}, "notes": ["The gradients are for atoms at rest. Vzz is the tensor's principal value of largest size. A coupling is the size of eQVzz/h, for the isotope's tabulated quadrupole moment Q (Stone, IAEA, INDC(NDS)-0833, 2021).", "Spin–orbit coupling is left out, which can move the gradients at and beside Sb. In our tests it moved some heavy elements' by next to nothing, and Bi's in Bi₂Se₃ by over half."], "caution": "Some of these results are doubtful; see the notes after them.", "structure": {"cell": {"a": 8.652, "c": 5.04}, "sites": [["Cd", "4a", 0, 0, 0], ["Sb", "8f", 0.4569, 0.25, 0.125]], "relaxed_in": "r²SCAN+rVV10", "starting_structure": "a calculated one from the Alexandria database"}, "values": {"sites": {"Cd": {"Vzz_1e21_V_per_m2": 4.61, "asymmetry": 0.23}, "Sb": {"Vzz_1e21_V_per_m2": -19.2, "asymmetry": 0.86, "Vzz_axis": "at 89° to its shortest bond (to Sb)", "isotope": "121Sb", "quadrupole_coupling_size_MHz": 253, "highest_NQR_line_MHz": 68.4}}}, "ground_state": {"method": "r²SCAN+rVV10", "program": "dft", "energy_above_hull_meV_per_atom": 20, "magnetic_order": "none"}, "notes_on_the_results": {"notes": ["By Löwdin's projections, Sb's p orbital along the axis of Vzz holds 1.51 electrons, and the two across it 1.08 each on average. These counts move charge from anions to cations, so they compare only between sites with like neighbours, and to about 0.03 electron. In our tests such counts followed large changes of a gradient, but not always those of about 10%.", "Where the asymmetry is near 1, Vzz's sign and axis say little.", "The remaining notes are on the crystal's structure and ground state.", "In r²SCAN+rVV10, a gap as narrow as this crystal's is often half the real one, or less."]}, "run_times": {"this_property": ["r²SCAN+rVV10 single point with electric field gradients (6 atoms, 180 k-points): 18 s on 4 vCPUs (AMD EPYC).", "r²SCAN+rVV10 single point (6 atoms, 180 k-points): 19 s on 4 vCPUs (AMD EPYC).", "Together these used 2.5 vCPU-minutes."]}}